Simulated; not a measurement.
{"formula": "ZrTi2ZnC", "space_group": "P4/mmm", "property": "magnetic ground state among collinear orders", "method": {"name": "r²SCAN", "program": "dft", "known_error": "On metals with no moment on V to Ni or in an f shell in our tests, it told rightly whether a magnet has a net moment or is an antiferromagnet in 4 of 7, gave moments to 7 of 18 that have no magnetic order, and made weak magnets' moments several times too large. Its competing phases and elements may have used any of our builds. Put on one zero, their energies agreed within 0.13 meV per atom in nine of ten, but about one magnetic run in fifty ended in another state."}, "notes": ["The moments are spins alone, and a site's is that within a sphere whose radius is about 0.4 of its atom's shortest bond."], "caution": "Some of these results are doubtful; see the notes after them.", "values": {"magnetic_order": "antiferromagnetic", "kind_of_order_is_decided_in_this_method": false, "net_moment_μB_per_formula_unit": 0.0, "list_of_orders": [{"order": "the ground state's order (spins opposed in half of the Ti–Ti pairs at 2.96 Å and all at 4.47 Å)", "energy_meV_per_magnetic_atom": -5.6}, {"order": "spins opposed in none of the Ti–Ti pairs at 2.96 Å and all at 4.47 Å", "energy_meV_per_magnetic_atom": -0.7}, {"order": "no moments", "energy_meV_per_magnetic_atom": 0}]}, "structure": {"cell": {"a": 4.182, "c": 4.476}, "sites": [["Zr", "1a", 0, 0, 0], ["Ti", "2e", 0, 0.5, 0.5], ["Zn", "1c", 0.5, 0.5, 0], ["C", "1b", 0, 0, 0.5]], "relaxed_in": "r²SCAN", "starting_structure": "a calculated one from the Alexandria database"}, "ground_state": {"method": "r²SCAN", "program": "dft", "energy_above_hull_meV_per_atom": 55}, "notes_on_the_results": {"notes": ["By their coarse meshes of k-points, the list's energies can be several meV off.", "The magnetic order is undecided, since the lowest states are too close to rank with confidence. The values are for one of them. Spins are opposed in half of the Ti–Ti pairs at 2.96 Å and in all at 4.18 Å. The spins form alternating (111) layers, 2.5 Å apart. Only some starts reach its moments, and DFT often gives such a metal moments that the real one lacks, so this one's may not be real.", "This is the lowest state found from eight collinear starts. The list's distances and energies, per Ti, are from rougher runs with fewer k-points, on the structure relaxed from parallel spins. With the two compared states relaxed and with the full k-points, this state lies 3.8 meV per Ti below the state without moments."]}}